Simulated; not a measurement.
{"formula": "TlReO2F4", "space_group": "P-42_1m", "property": "band gap under pressure", "method": {"name": "r²SCAN+rVV10, from cells of slightly less and more volume with the shape and atoms relaxed, at 0 K", "program": "dft", "known_error": "In our tests of r²SCAN on nine mostly stiff crystals without moments, the gap's dE/d ln V was on average 1.0 eV from the measured one and its dE/dP 7 meV per GPa, though a soft crystal's error per GPa can be many times that."}, "notes": ["Its molecules, chains or layers are only weakly bound to one another, so the modulus, and any slope per GPa, is rough.", "The slopes leave out spin–orbit coupling, which can change them.", "The remaining notes are on the crystal's structure and ground state.", "The gap of a halide in r²SCAN+rVV10 is typically 25 to 35% too narrow, by our tests.", "With spin–orbit coupling a gap in r²SCAN+rVV10 is usually too narrow, so it needn't be nearer the real one than the gap without."], "caution": "Some of these results are doubtful; see the notes after them.", "values": {"gap_slope_with_pressure_meV_per_GPa": -161, "gap_slope_with_log_volume_eV": 1.34, "least_direct_gap_slope_with_log_volume_eV": 0.91, "hydrostatic_bulk_modulus_GPa": 8.3}, "structure": {"cell": {"a": 5.24, "c": 10.127}, "sites": [["Tl", "2c", 0, 0.5, 0.0903], ["Re", "2c", 0, 0.5, 0.6778], ["O", "4e", 0.1786, 0.6786, 0.5752], ["F", "4e", 0.1664, 0.6664, 0.8358], ["F", "4e", 0.251, 0.751, 0.2896]], "relaxed_in": "r²SCAN+rVV10", "starting_structure": "a guess, made by putting other elements into another crystal's structure, and relaxing or resizing it with learned potentials"}, "ground_state": {"method": "r²SCAN+rVV10", "program": "dft", "energy_above_hull_meV_per_atom": 23, "band_gap_eV": 2.99, "band_gap_with_spin_orbit_eV": 2.89, "magnetic_order": "none"}, "notes_on_the_results": {"notes": ["With 2% less and more volume (steps of 0.02 in ln V), and the shape and atoms relaxed, the pressure changes by +0.18 and −0.15 GPa, which is a bulk modulus of 8.3 GPa. Each 1% of volume changes a by 0.67% and c by −0.35%.", "The r²SCAN+rVV10 gap changes by −26 meV when squeezed and by +27 meV when stretched, so dE/d ln V is 1.34 eV and dE/dP is −161.4 meV per GPa.", "The least direct gap changes by −19 meV when squeezed and by +18 meV when stretched, so its dE/d ln V is 0.91 eV and its dE/dP is −110.2 meV per GPa.", "A small strain leads to a lower energy, so the structure may be unstable, and these results are for it with its symmetry kept.", "A slope of under 1 eV in the volume is within the method's error, so even its sign is unsure."]}, "run_times": {"this_property": ["r²SCAN+rVV10 relaxation in a fixed cell, 7 runs (16 atoms, 150 k-points): from 8 s (1 step) to 38 s (6 steps) on 16 vCPUs (Intel Xeon), summing to 2.7 min.", "r²SCAN+rVV10 single point with band energies, 3 runs (16 atoms, bands at 19 k-points): from 22 s (36 k-points) to 25 s (75 k-points) on 4 vCPUs (Intel Xeon), summing to 70 s.", "Together these used 48 vCPU-minutes."]}}